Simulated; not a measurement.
{"formula": "SrP8N14", "space_group": "Cmcm", "property": "orbital make-up of the electronic states", "method": {"name": "r²SCAN, with Löwdin's projections of the states", "program": "our DFT code", "known_error": "In our tests on 61 crystals, our DFT code and VASP agreed within 0.05 eV on a centre and 1 point on a share nine times in ten, but another choice of orbitals often changes a share by 10 to 60% of itself, and typically moves a centre by 0.1 eV, or by 0.3 for an early metal's d and 0.7 for a metal's p."}, "notes": ["Our DFT code projects the states on free atoms' orbitals, made orthogonal by Löwdin's method, and our own script averages over energy, so counts and shares are approximate.", "A shell's centre is the mean energy of the middle 80% of its filled states, over all its element's atoms, and its marks are the means around their 10% and 90% points. Its count includes its share of the bonds, so a formally empty shell has one too.", "Energies are from the valence-band top, and states are counted down to −12 eV. A shell may have gaps between its marks, so its centre is a mean and needn't be a level. Weight in a distant band can pull a mark far out, and the centre too.", "The shares of the highest filled and the lowest empty state are means over any states that are degenerate with them. Those within 0.3 eV can differ, since a flatter band nearby can outweigh that state.", "The empty d shell of Sr is projected on for the shares, and not for the counts.", "The d shell of Sr is wide enough to take in part of the neighbours' states, so its weight in the filled states can be too high.", "The remaining notes are on the crystal's structure and ground state.", "The gap in r²SCAN is typically 20 to 30% too narrow, by our tests."], "caution": "Some of these results are doubtful; see the notes after them.", "structure": {"cell": {"a": 8.62, "b": 5.121, "c": 24.476}, "sites": [["Sr", "4a", 0, 0, 0], ["P", "16h", 0.1658, 0.2185, 0.1889], ["P", "16h", 0.1728, 0.4739, 0.5895], ["N", "8f", 0, 0.1247, 0.1706], ["N", "8f", 0, 0.3811, 0.5759], ["N", "8g", 0.2072, 0.2499, 0.25], ["N", "16h", 0.207, 0.2387, 0.0658], ["N", "16h", 0.2069, 0.4928, 0.6587]], "relaxed_in": "r²SCAN", "starting_structure": "a calculated one from the Open Quantum Materials Database"}, "values": {"filled_shells": {"P 3p": {"electrons_per_atom": 1.5, "centre_eV": -7.12, "lower_mark_eV": -10.2, "upper_mark_eV": -2.8}, "N 2p": {"electrons_per_atom": 4.4, "centre_eV": -3.75, "lower_mark_eV": -8.9, "upper_mark_eV": -0.8}}, "shares_within_0.3_eV_of_the_valence_band_top_percent": {"N 2p": 94, "P 3p": 2, "the rest": 4}, "shares_within_0.3_eV_of_the_conduction_band_bottom_percent": {"P 3p": 48, "N 2p": 8, "Sr 4d": 3, "the rest": 40}, "shares_of_the_highest_filled_state_percent": {"N 2p": 94, "P 3p": 1, "the rest": 4}, "shares_of_the_lowest_empty_state_percent": {"P 3p": 52, "N 2p": 8, "the rest": 40}}, "ground_state": {"method": "r²SCAN", "program": "our DFT code", "energy_above_hull_meV_per_atom": 0, "magnetic_order": "none"}, "notes_on_the_results": {"notes": ["What a shell has below the lowest energy that is counted, as in the 2s bands of N, O and F, is left out, so its count can be short. That limit may run through a band here, so the marks and centres of P 3p may depend on it.", "The rest of the states lies in shells that aren't named, such as most elements' outer s, or in no orbital, as between the atoms. At the conduction-band bottom it is so large that the named shells are a poor description. Most metals' empty p shells aren't projected on, so their neighbours' counts and shares take in part of that weight."]}, "run_times": {"this_property": ["Our DFT code, r²SCAN single point with density of states, 2 runs (46 atoms, 108 k-points, 507-point k-mesh for the density of states): 1.7 to 1.9 min each on 16 vCPUs (AMD EPYC).", "Of these, the runs added for the analysis of the shells (methods run: r²SCAN) used 27 vCPU-minutes.", "Of these, the runs added for the analysis of the band edges (methods run: r²SCAN) used 30 vCPU-minutes.", "A calculation may also rest on runs that weren't added for it."]}}